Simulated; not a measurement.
{"formula": "Ca5AuZn2", "space_group": "I4/mcm", "property": "surface energy and work function", "of": {"face": "(1 1 0)", "terminations": ["2 Ca, with Ca2Au2 at 0.79 Å beneath it as cut", "Zn, with Ca4Zn2 at 1.22 Å beneath it as cut"]}, "method": {"name": "r²SCAN on a slab", "program": "dft", "known_error": "In our r²SCAN tests, work functions were 0.2 eV too low on average and up to 0.7 (37 faces of 16 crystals), and five elements' mean surface energies within 21% of measurement; compounds' are untested."}, "notes": ["The surface stress is rough: in our test on one face of a metal, it went from 0.8 to 1.9 N/m with the mesh and the thickness.", "The cut breaks 21.1 Ca–Ca (3.67 to 4.16 Å), 11.7 Ca–Zn (3.04 to 3.28 Å) and 4.7 Ca–Au (3.21 Å) bonds per nm², for the two new faces together.", "The slab's two sides differ, so its energy and stress are their means, and any pair of numbers is in the order of the terminations.", "The slab is bare and stoichiometric. A learned potential (PET-OMat) chose its cut and starting positions, from which r²SCAN relaxed it, with its middle held. A reconstruction may have been missed, and no other thickness was tried.", "The values leave out spin–orbit coupling."], "values": {"mean_surface_energy_J_per_m2": 0.73, "work_function_eV": [2.93, 3.33], "mean_tensile_surface_stress_averaged_over_directions_N_per_m": 0.3, "outer_atoms_move_out_from_slab_middle_A": [{"Ca": -0.09}, {"Zn": -0.11}]}, "structure": {"cell": {"a": 7.557, "c": 15.951}, "sites": [["Ca", "4c", 0, 0, 0], ["Ca", "16l", 0.1761, 0.6761, 0.1499], ["Au", "4a", 0, 0, 0.25], ["Zn", "8h", 0.3863, 0.8863, 0]], "relaxed_in": "r²SCAN", "starting_structure": "a calculated one from the Alexandria database", "slab": {"atoms": 32, "thickness_A": 10.7, "surface_cell": {"a": 9.6, "b": 9.6, "gamma": 112.4}}}, "ground_state": {"method": "r²SCAN", "program": "dft", "energy_above_hull_meV_per_atom": 14, "magnetic_order": "none"}, "notes_on_the_results": {"notes": ["Another cut of this face gives 0.75 J/m², as the mean of its two sides.", "Another cut of this face gives 0.75 J/m²."]}, "run_times": {"this_property": ["The learned potential PET-OMat, first guess at the structure, which DFT may not use (16 atoms): 7 s on 4 vCPUs (AMD EPYC).", "The learned potential PET-OMat, screening and relaxations of candidate slabs, 3 runs (at most 112 atoms): from 66 s (1 face) to 4.9 min (13 faces) on 16 vCPUs (AMD EPYC), summing to 7.4 min.", "r²SCAN relaxation in a fixed cell, 7 runs (cell with vacuum): from 33 s (32 atoms, 16 k-points, 4 steps) to 8.5 min (64 atoms, 12 k-points, 8 steps) on 16 vCPUs, summing to 19 min.", "r²SCAN single point, 11 runs: from 33 s (32 atoms, 36 k-points, cell with vacuum) to 3.2 min (16 atoms, 480 k-points) on 16 vCPUs, summing to 17 min.", "Together these used 11 vCPU-hours.", "These runs were for 7 cuts of its faces together."]}}